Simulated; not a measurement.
{"formula": "Au2PdIn", "space_group": "P4/mmm", "property": "surface energy and work function", "of": {"face": "(1 1 1)", "termination": "Au2PdIn, with Au2PdIn at 2.38 Å beneath it as cut"}, "method": {"name": "r²SCAN on a slab", "program": "dft", "known_error": "In our r²SCAN tests, work functions were 0.2 eV too low on average and up to 0.7 (37 faces of 16 crystals), and five elements' mean surface energies within 21% of measurement; compounds' are untested."}, "notes": ["The surface stress is rough: in our test on one face of a metal, it went from 0.8 to 1.9 N/m with the mesh and the thickness.", "The cut breaks 13.6 Au–In (2.93 Å), 13.6 Au–Pd (2.93 Å), 6.8 Au–Au (2.88 Å) and 6.8 Pd–In (2.88 Å) bonds per nm², for the two new faces together.", "The slab is bare and stoichiometric. A learned potential (PET-OMat) chose its cut and starting positions, from which r²SCAN relaxed it. A reconstruction may have been missed, and no other thickness was tried.", "The values leave out spin–orbit coupling."], "values": {"surface_energy_J_per_m2": 0.84, "work_function_eV": 4.74, "tensile_surface_stress_averaged_over_directions_N_per_m": 3.2, "outer_atoms_move_out_from_slab_middle_A": {"Pd": -0.16, "Au": 0.04, "In": 0.22}}, "structure": {"cell": {"a": 4.073, "c": 4.21}, "sites": [["Au", "2e", 0, 0.5, 0.5], ["Pd", "1a", 0, 0, 0], ["In", "1c", 0.5, 0.5, 0]], "relaxed_in": "r²SCAN", "starting_structure": "a calculated one from the Alexandria database", "slab": {"atoms": 28, "thickness_A": 16.6, "surface_cell": {"a": 5.76, "b": 5.86, "gamma": 60.5}}}, "ground_state": {"method": "r²SCAN", "program": "dft", "energy_above_hull_meV_per_atom": 2, "magnetic_order": "none"}, "run_times": {"this_property": ["The learned potential PET-OMat, first guess at the structure, which DFT may not use (4 atoms): 9 s on 4 vCPUs (AMD EPYC).", "The learned potential PET-OMat, screening and relaxations of candidate slabs, 3 runs (at most 112 atoms): from 33 s (1 face) to 89 s (13 faces) on 16 vCPUs (AMD EPYC), summing to 2.6 min.", "r²SCAN relaxation in a fixed cell, 4 runs (cell with vacuum): from 28 s (32 atoms, 49 k-points, 5 steps) to 70 s (28 atoms, 49 k-points, 4 steps) on 16 vCPUs, summing to 3.1 min.", "r²SCAN single point, 4 runs: from 16 s (8 atoms, 1,600 k-points) to 40 s (16 atoms, 182 k-points, cell with vacuum) on 16 vCPUs, summing to 1.9 min.", "r²SCAN single point, 4 runs: from 19 s (4 atoms, 3,136 k-points) to 98 s (4 atoms, 2,800 k-points) on 4 vCPUs (Intel Xeon), summing to 4.0 min.", "Together these used 2.3 vCPU-hours.", "These runs were for 4 cuts of its faces together."]}}